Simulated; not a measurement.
{"formula": "BaPr2Ti3O10", "space_group": "Cmcm", "property": "relaxed structure and formation energy", "method": {"name": "r²SCAN", "program": "our DFT code", "known_error": "On compounds of trivalent lanthanides with 4f in the core in our tests, it missed measured volumes by 1.5% and five formation enthalpies by 0.1 eV per atom on average. Its competing phases and elements may have used any of our builds. Put on one zero, their energies agreed within 0.13 meV per atom in nine of ten, but about one magnetic run in fifty ended in another state."}, "notes": ["A learned potential took the relaxation's first steps, and DFT finished it. No distortion of lower symmetry was looked for, except any that an order of spins or orbitals brings, so the crystal may be unstable against one.", "The hull is built from a list of measured and predicted phases of these elements, in the same method. Most of those were relaxed by a learned potential and then loosely by DFT, which in a few left the potential's cell as it was.", "A label such as Pr1 counts that element's sites, in the structure's order.", "The formation energy is relative to bcc Ba, double hcp Pr, ω-Ti (lower in r²SCAN than its usual form) and O₂ molecules.", "Our list of phases has no other structure of this formula, so none was compared.", "Pr is calculated as trivalent, with its 4f electrons held in the core, so their moment and levels are left out. Its PAW file is pslibrary's, regenerated with an added f projector that was set by agreement with VASP.", "Holding 4f in the core leaves false steps in formation energy from one lanthanide to the next. In our tests against measurement, and relative to La₂O₃, the sesquioxides in plain r²SCAN are bound too weakly by 0.4 eV for each Pr, 0.25 for Nd and 0.1 for Sm, and too strongly by up to 0.1 for Tb to Er and 0.2 for Tm. Gd's and Lu's, with 4f in the valence, are 0.15 and 0.2 too weak on that scale. The steps are smaller in alloys. The energy above the hull mostly cancels these steps. A frozen 4f shell overstates the lanthanides' contraction. In our r²SCAN tests against measured cells, insulators' volumes were typically 2% too large with Pr or Nd and 1 to 2% too small with Dy to Tm, against 0.5% too large with Y, La or Lu. Pr's filled 4f level can really lie above the anions' bands, and narrow the gap greatly. Pr₂O₃'s measured optical gap is 3.9 eV (quoted by Boust et al., arXiv:2110.00400), while in our test HSE06 gave 5.3 with Pr's 4f shell frozen.", "The gap in r²SCAN is usually too narrow, unless a real 4f level lies inside it."], "structure": {"cell": {"a": 3.906, "b": 28.292, "c": 7.654}, "sites": [["Ba", "4c", 0, 0.2583, 0.25], ["Pr", "4c", 0, 0.4271, 0.25], ["Pr", "4c", 0, 0.5799, 0.25], ["Ti", "4a", 0, 0, 0], ["Ti", "8f", 0, 0.1468, 0.505], ["O", "4b", 0, 0.5, 0], ["O", "4c", 0, 0.1456, 0.25], ["O", "4c", 0, 0.8759, 0.25], ["O", "4c", 0, 0.9852, 0.25], ["O", "8f", 0, 0.0668, 0.0459], ["O", "8f", 0, 0.2077, 0.5443], ["O", "8f", 0, 0.3679, 0.0072]], "relaxed_in": "r²SCAN", "before_relaxation": {"source": "a calculated one from the Materials Project", "space_group": "Cmcm", "cell": {"a": 3.934, "b": 28.662, "c": 7.705}, "sites": [["Ba", "4c", 0, 0.2593, 0.25], ["Pr", "4c", 0, 0.4274, 0.25], ["Pr", "4c", 0, 0.5796, 0.25], ["Ti", "4a", 0, 0, 0], ["Ti", "8f", 0, 0.1458, 0.5042], ["O", "4b", 0, 0.5, 0], ["O", "4c", 0, 0.1447, 0.25], ["O", "4c", 0, 0.8768, 0.25], ["O", "4c", 0, 0.984, 0.25], ["O", "8f", 0, 0.0663, 0.0496], ["O", "8f", 0, 0.2068, 0.5427], ["O", "8f", 0, 0.369, 0.0071]]}}, "values": {"formation_energy_eV_per_atom": -3.518, "energy_above_hull_meV_per_atom": 4, "band_gap_eV": 2.43, "gap_is_direct": false, "least_direct_gap_eV": 2.59, "density_g_per_cm3": 5.68, "volume_Å3_per_atom": 13.22, "magnetic_order_without_4f_moments": "none", "dimensions_of_bonding": 3, "is_polar": false, "nearest_neighbours_Å": {"Ti–O": 1.75, "Pr–O": 2.43, "Ba–O": 2.67}, "neighbours": {"Ba": "7 O (2 at 2.67, 4 at 2.69 and 1 at 3.19 Å) [2 more O at 3.61 Å]", "Pr1": "12 O at 2.43 to 3.00 Å [distorted PrO₁₂ cuboctahedron]", "Pr2": "10 O at 2.46 to 2.96 Å [2 more O at 3.32 Å]", "Ti1": "6 O (2 at 1.92, 2 at 1.95 and 2 at 1.96 Å) [TiO₆ octahedron]", "Ti2": "6 O (5 at 1.75 to 2.00 and 1 at 2.30 Å) [TiO₆ octahedron, uneven bonds, angles 78 to 102°]", "O1": "2 Ti at 1.95 Å (180° apart) and 4 Pr (2 at 2.81 and 2 at 2.96 Å)", "O2": "2 Ti at 1.95 Å (178° apart), 2 Pr at 2.70 Å and 1 Ba at 3.19 Å", "O3, O4 and O7": "2 Ti at 1.96 to 2.00 Å (142 to 156° apart) and 2 Pr at 2.43 to 2.55 Å", "O5": "2 Ti at 1.92 and 2.30 Å (160° apart) and 4 Pr (2 at 2.53 and 2 at 3.00 Å)", "O6": "1 Ti at 1.75 Å and 3 Ba (1 at 2.67 and 2 at 2.69 Å)"}, "shortest_distances_of_other_pairs_Å": {"Pr–Ti": 3.35, "Ba–Ti": 3.71, "Ti–Ti": 3.75, "Pr–Pr": 3.83, "Ba–Ba": 3.91}, "lowest_mixture_of_other_formulas": [{"formula": "Pr2Ti2O7", "space_group": "P2_1", "share_of_atoms": 0.688, "formation_energy_eV_per_atom": -3.574, "structure_is_from": "the Materials Project"}, {"formula": "BaTiO3", "space_group": "R3m", "share_of_atoms": 0.312, "formation_energy_eV_per_atom": -3.408, "structure_is_from": "the Materials Project"}], "energy_above_that_mixture_meV_per_atom": 4}, "notes_on_the_results": {"notes": ["Through its 7 O, Ba shares edges with 6 Ba and 2 Ti, and corners with 2 Pr and 4 Ti. Through its 12 O, Pr1 shares faces with 4 Pr and 8 Ti, an edge with 1 Pr, and corners with 6 Pr. Through its 10 O, Pr2 shares faces with 4 Pr and 4 Ti, edges with 1 Pr and 4 Ti, and corners with 2 Ba and 6 Pr. Through its 6 O, Ti1 shares faces with 4 Pr, edges with 4 Pr, and corners with 6 Ti (Ti–O–Ti 155 to 180°). Through its 6 O, Ti2 shares faces with 4 Pr, an edge with 1 Ba, and corners with 2 Ba and 5 Ti (Ti–O–Ti 142 to 178°).", "The relaxed crystal is itself among the listed phases, one from the Materials Project, and the Materials Project or the COD lists a sample in its space group.", "No moments survive from a start with parallel spins.", "The band gap is indirect, from the zone-boundary point k = (0.5, 0.5, 0) to Γ. The least direct gap lies at the zone-boundary point k = (0, 1, 0). Here k is in the reciprocal axes of the conventional cell."]}, "run_times": {"relaxation_and_ground_state": ["The learned potential PET-OMat, first guess at the structure, which DFT may not use (32 atoms): 9 s on 4 vCPUs (AMD EPYC).", "Our DFT code, r²SCAN single point, 2 runs (32 atoms): 13 s (120 k-points) and 18 s (36 k-points, spin-polarised) on 16 vCPUs (AMD EPYC).", "Our DFT code, r²SCAN relaxation (32 atoms, 36 k-points, 7 steps): 19 s on 16 vCPUs (AMD EPYC).", "Our DFT code, r²SCAN single point with band energies, 2 runs (32 atoms, 36 k-points): 10 s (bands at 20 k-points) and 16 s (bands at 51 k-points) on 16 vCPUs (AMD EPYC).", "Together these used 21 vCPU-minutes."]}}